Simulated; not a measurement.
{"formula": "LaAgTe2", "space_group": "P2/m", "property": "refractive index and optical absorption", "method": {"name": "r²SCAN+rVV10 by independent particles, moved to HSE06's gap, without excitons, local fields, phonons or spin–orbit coupling", "program": "dft", "known_error": "In our tests on 54 crystals with direct gaps over 1.2 eV, it missed the refractive index measured below the gap by 3% on average, while Abbe numbers were about a quarter too high, and absorption near the edge was often only half the measured."}, "notes": ["If p, d or f levels of Te form a band edge, spin–orbit coupling mixes them, which can shrink the spread between polarisations. r²SCAN+rVV10 misplaces the f levels of La, so the transitions from or to them are unreliable.", "The onsets share the error of HSE06's gap. In our tests on 80 compounds of Cu or Ag, HSE06 missed the measured gap by 0.35 eV on average, and was usually too narrow.", "Coordinates of k are in the reciprocal axes of the conventional cell.", "The remaining notes are on the crystal's structure and ground state.", "r²SCAN+rVV10 puts Cu's and Ag's filled d levels too high, so such a compound's gap is typically 0.6 to 1.1 eV too narrow, and can close.", "With spin–orbit coupling a gap in r²SCAN+rVV10 is usually too narrow, so it needn't be nearer the real one than the gap without."], "caution": "Some of these results are doubtful; see the notes after them.", "structure": {"cell": {"a": 7.242, "b": 4.625, "c": 7.984, "beta": 91.77}, "sites": [["Ag", "2m", 0.3612, 0, 0.3456], ["La", "1a", 0, 0, 0], ["La", "1f", 0, 0.5, 0.5], ["Te", "2m", 0.2483, 0, 0.6791], ["Te", "2n", 0.2538, 0.5, 0.1674]], "relaxed_in": "r²SCAN+rVV10", "starting_structure": "a calculated one, made by putting other elements into a structure from the Materials Project or the Crystallography Open Database and relaxing it with the learned potential PET-OMat"}, "values": {"refractive_index_at_long_wavelengths": 2.94, "electronic_permittivity": 8.62, "refractive_index_at_589_nm": 3.62, "refractive_index_at_589_nm_by_polarisation": {"at 31° from a": 3.5, "at 29° from c": 3.68, "along b": 3.69}, "birefringence_at_long_wavelengths": 0.1, "birefringence_at_589_nm": 0.199, "abbe_number": null, "onset_of_direct_absorption_at_1_per_μm_eV": 1.89, "onset_above_band_gap_eV": 0.45, "onset_of_direct_absorption_at_10_per_μm_eV": 2.4, "direct_absorption_at_589_nm_per_μm": 3.6, "efficiency_of_an_ideal_solar_cell_0.5_μm_thick_by_direct_absorption_percent": 17.9}, "ground_state": {"method": "r²SCAN+rVV10", "program": "dft", "energy_above_hull_meV_per_atom": 68, "magnetic_order": "none"}, "notes_on_the_results": {"notes": ["Every transition is moved up by 0.31 eV, which makes the least direct gap 1.82 eV, as in HSE06. The band gap in HSE06 is 1.44 eV, and without phonons nothing is absorbed between the two.", "The transition across r²SCAN+rVV10's least direct gap, at the zone-boundary point k = (0.5, 0.5, −0.5), is allowed: its Kane energy 2|p|²/m is 2.33 eV, as a mean over polarisations.", "Some polarisation reaches 1 per μm at 1.83 eV, and at 2.22 eV all of them do, a spread of 0.39 eV. The first polarisation lies at 30° from a and the last at 32° from c, 89° apart.", "Up to 9 eV, the mean ε₂, smoothed by 0.1 eV, has a peak of 13 at 2.9 eV.", "Light of 589 nm lies above the direct gap, so the index there is the real part of a complex one, which we haven't tested and which can change fast with the wavelength. The mean index rises by 0.7343 from 656 to 486 nm, for an Abbe number of 3.6, which doesn't count, since the crystal absorbs at or near those wavelengths.", "Sunlight (AM1.5G) offers 31.2 mA/cm² above the band gap of 1.44 eV, of which a film 500 nm thick on a mirror, with no reflection at its front, absorbs 17.3 by direct transitions. With only the radiative loss of a perfect absorber with that gap, a film's efficiency would be 17.9%. With so indirect a gap a real film also absorbs with a phonon's help, as silicon does, and could be far more efficient.", "Spin–orbit coupling, which is left out, narrows the least direct gap by 0.18 eV, and may move the onsets by as much. The absorption at 589 nm could then be much stronger.", "The remaining notes are on the crystal's structure and ground state.", "Another structure of this formula, one from Alexandria in space group P2_1/c, lies 62 meV per atom below the crystal."]}, "run_times": {"this_property": ["HSE06 single point with band energies (8 atoms, 64 k-points, bands at 1 k-point): 19 s on 16 vCPUs (AMD EPYC).", "r²SCAN+rVV10 single point with independent-particle optics (8 atoms, 60 k-points, 30-point k-mesh for the optics, 133 bands, k·p interpolation between the k-points): 92 s on 4 vCPUs (AMD EPYC).", "r²SCAN+rVV10 single point with independent-particle optics (8 atoms, 60 k-points, 1 k-point for the optics, 41 empty bands): 30 s on 4 vCPUs (AMD EPYC).", "Together these used 13 vCPU-minutes."]}}